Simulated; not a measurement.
{"formula": "YVO4", "space_group": "I4_1/a", "property": "dielectric response", "method": {"name": "r²SCAN perturbation theory, at 0 K", "program": "dft", "known_error": "In our tests against measurements, in r²SCAN, electronic permittivities under 5, in transition metals' compounds, were typically 10% off (4 crystals), and static ones under 20 were 4% off (85, mostly measured at room temperature)."}, "notes": ["The indices and the reflectance, at normal incidence, hold well below the gap and above the vibrations, and the polarisability is by Clausius and Mossotti's relation. A single permittivity is a mean over directions, and the single index and the reflectance follow from the mean electronic permittivity. The principal indices are listed lowest first, and the birefringence is their spread.", "Tensors have x along a and y in the plane of a and b, and a Born tensor is that of the atom at its site's listed position, with a row for each direction of the field.", "The listed frequencies are harmonic, at Γ and transverse, with each degenerate set given once. Stability away from Γ wasn't calculated.", "The remaining notes are on the crystal's structure and ground state.", "A real form can lie above another if it is made at high pressure or temperature. DFT can also misrank two forms, as r²SCAN puts rutile above anatase, and hcp Co above bcc.", "In our tests on thirteen oxides of pentavalent V, the gap in r²SCAN was from 13% narrower than the measured one to 30% wider, and more often wider."], "values": {"static_permittivity": 15.6, "electronic_permittivity": 4.59, "ionic_permittivity": 11.0, "refractive_index": 2.14, "principal_refractive_indices": [2.08, 2.174, 2.174], "birefringence": 0.094, "reflectance_below_the_gap": 0.132, "electronic_polarisability_Å3_per_formula_unit": 9.21, "static_permittivity_tensor": [[17.4, 0, 0], [0, 17.4, 0], [0, 0, 12.0]], "electronic_permittivity_tensor": [[4.73, 0, 0], [0, 4.73, 0], [0, 0, 4.33]], "born_charges_e": [{"site": "Y", "mean": 4.49, "tensor": [[4.62, 0.19, 0], [-0.19, 4.62, 0], [0, 0, 4.23]]}, {"site": "V", "mean": 4.39, "tensor": [[4.57, -0.31, 0], [0.31, 4.57, 0], [0, 0, 4.02]]}, {"site": "O", "mean": -2.22, "tensor": [[-1.84, -0.94, 0.41], [-1.0, -2.75, 0.91], [0.31, 0.95, -2.06]]}], "infrared_active_frequencies_cm-1": [173, 199, 235, 275, 362, 479, 736, 749], "permittivity_that_each_adds": [4.0, 1.09, 2.52, 0.8, 0.52, 0.12, 0.54, 1.39], "other_optical_frequencies_cm-1": [152, 167, 204, 205, 246, 314, 321, 349, 370, 422, 438, 496, 760, 821, 832, 847], "highest_polar_longitudinal_frequency_cm-1": 920}, "measured": ["The measured highest Raman-active phonon that isn't an LO mode is 828 cm⁻¹, in a phase made by pressure, at room temperature, by Raman scattering (Jayaraman et al., Journal of Physics and Chemistry of Solids, 1987).", "A measured frequency includes anharmonicity, which a harmonic one leaves out, and a mode that the measurement doesn't see can lie higher.", "Measured: highest zone-centre phonon 829.4 cm⁻¹ (Raman scattering).", "Measured: highest zone-centre phonon 829 cm⁻¹ (Raman).", "Measured on YVO4 (tetragonal, I41/amd): refractive index 2.1 (single crystal, average index).", "Measured on YVO4 (I41/amd): refractive index 1.97 (at 800 nm).", "Measured on YVO4 (I41/amd): size of the birefringence 0.2268 (single crystal, at 589 nm, positive uniaxial).", "Measured on YVO4 (I41/amd): size of the birefringence 0.2225 (single crystal, at 633 nm, 298 K).", "Measured on YVO4 (I41/amd): static permittivity 11.03 (polycrystal, microwave TE01δ resonator).", "Measured on YVO4 (I41/amd): static permittivity 9.9 (polycrystal, microwave dielectric measurement)."], "structure": {"origin_choice": 2, "cell": {"a": 5.027, "c": 11.205}, "sites": [["Y", "4a", 0, 0.25, 0.125], ["V", "4b", 0, 0.25, 0.625], ["O", "16f", 0.1447, 0.0034, 0.2946]], "relaxed_in": "r²SCAN", "starting_structure": "a calculated one from the Materials Project"}, "ground_state": {"method": "r²SCAN", "program": "dft", "energy_above_hull_meV_per_atom": 23, "magnetic_order": "none"}, "notes_on_the_results": {"notes": ["Of the 11.0 that the ions add to the mean permittivity, 4.00 comes from the vibration at 173 cm⁻¹ (kinetic energy 76% O and 23% Y), 2.52 from that at 235 cm⁻¹ (45% O, 33% Y and 22% V) and 1.39 from that at 749 cm⁻¹ (62% O and 38% V). The polar vibrations' mean frequency, weighted by what each adds and taken over inverse squares, is 221 cm⁻¹.", "The lowest optical vibration's kinetic energy is 85% Y, and the highest one's 100% O.", "The structure's symmetry forbids piezoelectricity.", "The remaining notes are on the crystal's structure and ground state.", "The crystal lies 23 meV per atom above another structure of this formula, a measured one (COD 9009764) in space group I4_1/amd."]}, "run_times": {"this_property": ["r²SCAN DFPT Γ-point phonons, permittivity and Born charges with their ground state (12 atoms, 75 k-points): 56 s on 16 vCPUs (AMD EPYC)."]}}